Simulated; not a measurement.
{"formula": "C2H4N4S", "space_group": "P2_1/c", "property": "relaxed structure and formation energy", "method": {"name": "r²SCAN+rVV10", "program": "dft", "known_error": "On molecular and organic crystals with hydrogen in our tests, none with a Hubbard U, it put 14 formation energies 0.1 eV per atom below their measured enthalpies, and made volumes 5% too small, on average. Its competing phases and elements may have used any of our builds. Put on one zero, their energies agreed within 0.13 meV per atom in nine of ten, but about one magnetic run in fifty ended in another state."}, "notes": ["The hull is built from a list of measured and predicted phases of these elements, in the same method. Most of those were relaxed by a learned potential and then loosely by DFT, which in a few left the potential's cell as it was.", "The formation energy leaves out zero-point energy, which matters with so much hydrogen, and in our tests those of compounds rich in N–H bonds lay 0.06 to 0.19 eV per atom below their measured enthalpies.", "The cohesive energy is relative to free atoms, and not to free molecules.", "An organic compound can lie far above the hull and still keep, since its bonds change only over high barriers.", "The groups are judged by their atoms' distances, and leave out bonds to metals.", "A label such as C1 counts that element's sites, in the structure's order.", "The formation energy is relative to graphite, H₂ molecules, N₂ molecules and orthorhombic S₈.", "Our list of phases has no other structure of this formula, so none was compared.", "In a crystal of molecules, the gap in r²SCAN+rVV10 was typically 35 to 45% narrower than by G₀W₀ in our tests."], "structure": {"cell": {"a": 3.799, "b": 10.666, "c": 11.152, "beta": 107.19}, "sites": [["C", "4e", 0.0164, 0.1256, 0.3539], ["C", "4e", 0.3164, 0.5106, 0.3014], ["H", "4e", 0.193, 0.1047, 0.5437], ["H", "4e", 0.339, 0.2426, 0.4856], ["H", "4e", 0.3521, 0.6357, 0.7037], ["H", "4e", 0.347, 0.5881, 0.5549], ["N", "4e", 0.1753, 0.5204, 0.174], ["N", "4e", 0.1812, 0.1645, 0.4705], ["N", "4e", 0.2473, 0.599, 0.3743], ["N", "4e", 0.4856, 0.593, 0.6486], ["S", "4e", 0.0169, 0.2073, 0.2179]], "relaxed_in": "r²SCAN+rVV10", "before_relaxation": {"source": "a measured one from the Crystallography Open Database", "space_group": "P2_1/c", "cell": {"a": 3.923, "b": 10.701, "c": 11.227, "beta": 107.02}, "sites": [["C", "4e", 0.0148, 0.1246, 0.3523], ["C", "4e", 0.3164, 0.512, 0.3011], ["H", "4e", 0.1919, 0.1141, 0.5289], ["H", "4e", 0.305, 0.2263, 0.478], ["H", "4e", 0.3701, 0.6243, 0.6971], ["H", "4e", 0.3732, 0.5877, 0.5762], ["N", "4e", 0.1761, 0.521, 0.1737], ["N", "4e", 0.1824, 0.1636, 0.468], ["N", "4e", 0.2487, 0.5991, 0.3743], ["N", "4e", 0.485, 0.5909, 0.6504], ["S", "4e", 0.0164, 0.2058, 0.2175]]}}, "values": {"formation_energy_eV_per_atom": -0.128, "energy_above_hull_meV_per_atom": 84, "cohesive_energy_eV_per_atom": 4.4, "band_gap_eV": 3.59, "gap_is_direct": false, "least_direct_gap_eV": 3.64, "density_g_per_cm3": 1.79, "volume_Å3_per_atom": 9.81, "magnetic_order": "none", "covalent_groups_of_non_metals_per_formula_unit": {"C2H4N4S": 1}, "dimensions_of_bonding": 0, "is_polar": false, "nearest_neighbours_Å": {"H–N": 1.01, "C–N": 1.32, "N–S": 1.67}, "neighbours": {"C1": "2 N at 1.32 and 1.33 Å (124° apart) and 1 S at 1.75 Å", "C2": "3 N (1 at 1.32, 1 at 1.36 and 1 at 1.37 Å)", "H1 and H4": "1 N at 1.02 to 1.03 Å, facing 1 N at 1.94 to 1.99 Å (N–H···N 160 to 174°)", "H2": "1 N at 1.01 Å, facing 1 N at 2.51 Å (N–H···N 153°)", "H3": "1 N at 1.01 Å, facing 1 S at 2.50 Å (N–H···S 161°)", "N1": "2 C at 1.32 and 1.37 Å (109° apart)", "N2 and N4": "2 H at 1.01 to 1.03 Å (116 to 120° apart) and 1 C at 1.33 to 1.36 Å", "N3": "1 C at 1.32 Å and 1 S at 1.67 Å (C–N–S 108°)", "S": "1 N at 1.67 Å and 1 C at 1.75 Å (N–S–C 92°)"}, "lowest_mixture_of_other_formulas": [{"formula": "C3H6N6", "space_group": "P2_1/c", "share_of_atoms": 0.545, "formation_energy_eV_per_atom": -0.23}, {"formula": "(NH4)2S5", "space_group": "P2_1/c", "share_of_atoms": 0.273, "formation_energy_eV_per_atom": -0.3, "structure_is_from": "the Materials Project"}, {"formula": "N2", "space_group": "P4_2/mnm", "share_of_atoms": 0.109, "formation_energy_eV_per_atom": -0.047, "structure_is_from": "the Materials Project"}, {"formula": "C", "share_of_atoms": 0.073}], "energy_above_that_mixture_meV_per_atom": 84}, "measured": ["Measured at 100 K: a = 3.923 Å, b = 10.701 Å, c = 11.227 Å and β = 107.02° (Hołyńska and Kubiak, Acta Crystallographica C, 2008; COD 2016832). The relaxed volume is 4.2% smaller. In the measured cell, the relaxed fractional coordinates put every atom but H within 0.04 Å of its measured place, and every H within 0.24 Å. A measured place of H is often rough, above all where it was found with X-rays, which hardly see H and put it too near the atom that it is bonded to.", "Measured: volume 10.84 Å³/atom (298 K, diffraction)."], "notes_on_the_results": {"notes": ["DFT reaches this structure both by itself and after a learned potential has taken the relaxation's first steps. No distortion of lower symmetry was looked for, except any that an order of spins or orbitals brings, so the crystal may be unstable against one.", "The strongest bonds, judged by their lengths, form separate C₂H₄N₄S groups, and the shortest contact between those is H–N at 1.94 Å. Between atoms other than H it is N–N at 2.92 Å.", "The relaxed crystal is itself among the listed phases, one from the Materials Project, and the Materials Project or the COD lists a sample in its space group.", "No moments survive from a start with parallel spins.", "The band gap is indirect, from the zone-boundary point k = (0.5, 0, 0) to a point near k = (0.3, 0, −0.09). The least direct gap lies at a point near k = (0.38, 0, −0.09). Here k is in the reciprocal axes of the conventional cell."]}, "run_times": {"relaxation_and_ground_state": ["The learned potential PET-MAD, first guess at the structure, which DFT may not use (44 atoms): 32 s on 4 vCPUs (AMD EPYC).", "r²SCAN+rVV10 single point, 2 runs (44 atoms, 24 k-points, spin-polarised): 8 s each on 16 vCPUs (AMD EPYC).", "r²SCAN+rVV10 relaxation, 4 runs (44 atoms): from 8 s (20 k-points, 6 steps) to 18 s (24 k-points, 15 steps) on 16 vCPUs (AMD EPYC), summing to 44 s.", "r²SCAN+rVV10 single point with band energies, 3 runs (44 atoms, 24 k-points): from 7 s (bands at 20 k-points) to 14 s (bands at 82 k-points) on 16 vCPUs (AMD EPYC), summing to 29 s.", "Together these used 26 vCPU-minutes."]}}